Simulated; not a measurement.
{"formula": "Sc2Ni2BiSb", "space_group": "Pm", "property": "band gap under pressure", "method": {"name": "r²SCAN, from cells of slightly less and more volume with the shape and atoms relaxed, at 0 K", "program": "dft", "known_error": "In our tests of r²SCAN on nine mostly stiff crystals without moments, the gap's dE/d ln V was on average 1.0 eV from the measured one and its dE/dP 7 meV per GPa, though a soft crystal's error per GPa can be many times that."}, "notes": ["The remaining notes are on the crystal's structure and ground state.", "The ground state's band edges weren't searched for again with spin–orbit coupling, so its gap with that may be too wide. The ground state's two gaps alone don't show whether spin–orbit coupling has inverted the bands.", "Without spin–orbit coupling, the gap in r²SCAN of a compound of Pb, Bi or Po can be far wider than the real one, as it is in PbTe and Bi₂Te₃."], "caution": "Some of these results are doubtful; see the notes after them.", "values": {"gap_slope_with_pressure_meV_per_GPa": 3.2, "gap_slope_with_log_volume_eV": -0.34, "least_direct_gap_slope_with_log_volume_eV": -0.34, "hydrostatic_bulk_modulus_GPa": 106}, "structure": {"cell": {"a": 8.69, "b": 4.342, "c": 13.032, "beta": 109.45}, "sites": [["Sc", "1a", 0, 0, 0], ["Sc", "1a", 0.2483, 0, 0.5042], ["Sc", "1a", 0.4932, 0, 0.9994], ["Sc", "1a", 0.7472, 0, 0.5016], ["Sc", "1b", 0.1249, 0.5, 0.7509], ["Sc", "1b", 0.3727, 0.5, 0.2526], ["Sc", "1b", 0.6172, 0.5, 0.7484], ["Sc", "1b", 0.8733, 0.5, 0.2535], ["Ni", "1a", 0.1901, 0, 0.8777], ["Ni", "1a", 0.4368, 0, 0.3821], ["Ni", "1a", 0.6771, 0, 0.8723], ["Ni", "1a", 0.9378, 0, 0.3815], ["Ni", "1b", 0.0638, 0.5, 0.1235], ["Ni", "1b", 0.3089, 0.5, 0.6267], ["Ni", "1b", 0.5533, 0.5, 0.1243], ["Ni", "1b", 0.8075, 0.5, 0.6213], ["Bi", "1a", 0.1228, 0, 0.2519], ["Bi", "1a", 0.622, 0, 0.2517], ["Bi", "1a", 0.872, 0, 0.7506], ["Bi", "1b", 0.7466, 0.5, 0.0006], ["Sb", "1a", 0.3713, 0, 0.751], ["Sb", "1b", 0.2475, 0.5, 0.0009], ["Sb", "1b", 0.4968, 0.5, 0.5017], ["Sb", "1b", 0.9977, 0.5, 0.502]], "relaxed_in": "r²SCAN", "starting_structure": "a calculated one from the Open Quantum Materials Database"}, "ground_state": {"method": "r²SCAN", "program": "dft", "energy_above_hull_meV_per_atom": 2, "band_gap_eV": 0.3, "band_gap_with_spin_orbit_eV": 0.25, "magnetic_order": "none"}, "notes_on_the_results": {"notes": ["With 1% less and more volume (steps of 0.01 in ln V), and the shape and atoms relaxed, the pressure changes by +1.08 and −1.03 GPa, which is a bulk modulus of 106 GPa. Each 1% of volume changes a by 0.33%, b by 0.33% and c by 0.34%, and the angles too.", "The r²SCAN gap changes by +3 meV when squeezed and by −3 meV when stretched, so dE/d ln V is −0.34 eV and dE/dP is 3.2 meV per GPa.", "The gap stays direct, so the least direct gap has nearly the same slope.", "A slope of under 1 eV in the volume is within the method's error, so even its sign is unsure.", "Spin–orbit coupling may invert the bands, and these values, which leave it out, could then be far off."]}, "run_times": {"this_property": ["r²SCAN relaxation in a fixed cell, 7 runs (24 atoms, 100 k-points): from 41 s (1 step) to 96 s (3 steps) on 16 vCPUs (Intel Xeon), summing to 8.7 min.", "r²SCAN single point with band energies, 3 runs (24 atoms, 48 k-points, bands at 30 k-points): 26 to 29 s each on 16 vCPUs (Intel Xeon), summing to 82 s.", "Together these used 2.7 vCPU-hours."]}}